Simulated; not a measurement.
{"title": "First ligand exchange, on β-Si₃N₄(0001) with 6.0 NH₂ and 6.0 NH per nm²: Co(iPr-amd)₂ binds at N–H and loses iPr-amd as HiPr-amd", "sort": "first ligand exchange", "process": "Steps of this sort occur in a precursor's half-cycle of atomic layer deposition. These molecules and this surface are one of many combinations that were calculated for comparison, and need not be a working process.", "equation": "N–H* + Co(iPr-amd)₂ → N–Co(iPr-amd)* + HiPr-amd", "notation": "A star marks what is bound to the surface. iPr-amd is N,N'-diisopropylacetamidinato.", "surface": "β-Si₃N₄(0001) with 6.0 NH₂ and 6.0 NH per nm²", "molecules": ["Co(iPr-amd)₂, bis(N,N'-diisopropylacetamidinato)cobalt", "HiPr-amd, N,N'-diisopropylacetamidine"], "series": [{"series": "on several surfaces: Co(iPr-amd)₂ binds at X–H and loses iPr-amd as HiPr-amd", "what_changes": "the surface", "here": "β-Si₃N₄(0001) with 6.0 NH₂ and 6.0 NH per nm²"}, {"series": "on β-Si₃N₄(0001) with 6.0 NH₂ and 6.0 NH per nm²: M(iPr-amd)₂ binds at N–H and loses iPr-amd as HiPr-amd", "what_changes": "the central atom M", "here": "Co"}, {"series": "on β-Si₃N₄(0001) with 6.0 NH₂ and 6.0 NH per nm²: CoL₂ binds at N–H and loses L as HL", "what_changes": "the ligand L", "here": "iPr-amd"}], "method": {"slab": "The slab was cut from the bulk crystal, with five atomic planes. Its lowest layers are held at the bulk's places, and their cut bonds are capped with H. Its top was annealed with the learned potential PET-MAD-S 1.6, and r²SCAN+rVV10 then chose among several forms. The cell has r²SCAN+rVV10's own lattice constants. The crystal's own narrow channels run straight through the slab, to its held back. For this record DFT relaxed all but the 60 held atoms of the slab's 159 (Si₄₅N₆₉H₄₅), in a periodic cell of 13.16 by 13.16 Å at 120° (1.50 nm²) that is 30 Å high.", "dft": "Plane-wave PAW DFT in our DFT code, with a cutoff of 510 eV (around which the plane waves fade out), the Γ point alone, Gaussian smearing of 0.01 eV and a dipole correction. Each gas is one molecule in a box, at the same cutoff. Structures were converged on r²SCAN+rVV10's own forces, to 0.03 eV/Å unless a doubt says otherwise, by our optimiser, in which a learned potential only chooses the next point. Each energy is then a single point with a search for lower electronic states, magnetic ones included. The values in HSE06-D3(BJ), rev-vdW-DF2, RPBE and ωB97M-V are such single points on r²SCAN+rVV10's structures, and not those methods' own minima or saddles. RPBE has no dispersion term, so can put a state that dispersion binds, as it does a large adsorbed molecule, far too high.", "search": "Paths were searched with the potential PET-MAD (PET-MAD-S 1.6, learned from r²SCAN without spin), with D3(BJ) added. From 18 choices of reacting atoms it relaxed 223 poses with the bonds half made, tried to climb from 32 of them to saddles, and drove the bonds from 20 other starts, and found 28 paths, repeats included. The choices were of these sorts: at an NH₂ bonded to one Si, with that group's own hydrogen; at an NH bonded to two Si, with that group's own hydrogen; at an NH₂ bonded to one Si, with the proton of a neighbour, an NH bonded to two Si; at an NH bonded to two Si, with the proton of a neighbour, an NH₂ bonded to one Si; at an NH bonded to two Si, with that group's own hydrogen, from a start that also touches an NH₂ bonded to one Si; at an NH₂ bonded to one Si, with that group's own hydrogen, from a start that also touches an NH bonded to two Si; at an NH₂ bonded to one Si, with that group's own hydrogen, from a start that also touches an NH₂ bonded to one Si. A second learned potential made 192 further searches for saddles and relaxed 200 poses of the adsorbed gas. 5 of the lowest paths were then tried in DFT. The record gives one that runs downhill from the gas if there is one, and otherwise the lowest, preferring those without side reactions. Each saddle has a negative curvature in DFT, and was followed down on both sides. A lower path, or another reaction altogether, may exist. Any barrier between the gas and the path's start wasn't searched for in DFT.", "zero_point_terms": "They are harmonic, from the vibrations of 18 atoms at and around the reacting bonds, with all the others held. Each is for r²SCAN+rVV10's own states, and needn't suit a method whose value is between others. None is given for a value whose free molecule isn't wholly among those atoms.", "warnings": "The optimiser's points go through the program's interface for dynamics, which can warn of a trajectory's energy whenever the search jumps to an unrelated structure. A real change of electronic state at a given structure shows against its single point, and is then listed as a doubt."}, "known_errors": ["This sort of step missed our check against measurements. Against 4 measured apparent activation energies, of silanes with silica's OH and of water with Al–CH₃, with zero-point terms added, r²SCAN+rVV10 was off by 0.27 eV on average (31% of their mean size), and too low in 2. On the same structures the error was 0.26 eV (30%) in HSE06-D3(BJ), 0.28 eV (33%) in rev-vdW-DF2, 0.48 eV (56%) in RPBE. Of 5 differences over 0.3 eV between those cases, r²SCAN+rVV10 had the right sign in 3, and was off by 0.45 eV (55%) on average. One reference was measured in supercritical CO₂, and one is our slope through two measured rates. No barrier of a metal precursor, or on a nitride, was checked. As a rough test of energies, one molecule's ligand exchanges in r²SCAN+rVV10 released this share of a whole cycle's measured heat, which includes the film's condensation: 72% for Al₂O₃.", "In 97 random steps of this kind, searched with one potential, a second search with twice the tries found a path more than 0.1 eV lower, or one with no barrier, in 16, where barriers averaged 0.9 eV. Three slower ones hadn't ended, and neither search can find a mechanism that wasn't among its routes.", "On our structures, mostly of non-metals, VASP's single points repeated 133 of r²SCAN+rVV10's barriers to 0.008 eV on average (1% of their mean size), and 159 reaction energies to 0.012 eV (1%). A finer k-mesh moved such values by under 0.01 eV on average (under 1%), and by 0.17 eV at most.", "Energies are electronic ones, extrapolated to no smearing, with no zero-point, thermal or entropy terms and no spin–orbit coupling. They hold for this slab and coverage, and the slab's size wasn't varied for this case."], "doubts": ["Some of these results are doubtful; see the notes after them."], "reacting_bonds": {"site_and_mechanism": "at an NH₂ bonded to one Si, with that group's own hydrogen, from a start that also touches an NH₂ bonded to one Si", "bonds_to_form": ["H147–N191", "Co160–N143"], "bonds_to_break": ["N143–H147"], "pairs_that_the_search_drew_together": ["Co160–N134"], "bonds_free_to_break_or_stay": ["Co160–N191", "Co160–N194"]}, "outcome": "One saddle was found on the path. The path's largest rise is from the adsorbed complex to the products apart.", "values": [{"quantity": "barrier", "definition": "The energy of the saddle less that of the adsorbed complex. The path itself starts 0.27 eV above the latter, and no barrier between those two was calculated.", "eV": {"r²SCAN+rVV10": 0.53, "HSE06-D3(BJ)": 0.56, "rev-vdW-DF2": 0.74, "RPBE": 2.12, "ωB97M-V": 0.51}, "agreement": "The slab's 4 methods with dispersion span 0.23 eV, or 43% of r²SCAN+rVV10's value.", "zero_point_term_to_add_eV": {"r²SCAN+rVV10": -0.08}}, {"quantity": "saddle's energy from the gas", "definition": "The energy of the saddle less that of the reactants apart. It's negative where the saddle lies below the gas's level.", "eV": {"r²SCAN+rVV10": -0.45, "HSE06-D3(BJ)": -0.46, "rev-vdW-DF2": -0.09, "RPBE": 2.69, "ωB97M-V": -0.55}, "agreement": "The slab's 4 methods with dispersion agree on the sign, and span 0.46 eV, or 102% of r²SCAN+rVV10's value. RPBE, without dispersion, has the opposite sign to r²SCAN+rVV10."}, {"quantity": "reverse barrier", "definition": "The energy of the saddle less that of the path's end.", "eV": {"r²SCAN+rVV10": 0.12, "HSE06-D3(BJ)": 0.15, "rev-vdW-DF2": 0.14, "RPBE": 0.26, "ωB97M-V": 0.22}, "agreement": "The slab's 4 methods with dispersion span 0.10 eV, or 83% of r²SCAN+rVV10's value.", "zero_point_term_to_add_eV": {"r²SCAN+rVV10": -0.12}}, {"quantity": "largest rise", "definition": "Each method's own largest rise from one state to a later one, between the reactants and the products, among the states that it calculated. In r²SCAN+rVV10 it's from the adsorbed complex to the products apart.", "eV": {"r²SCAN+rVV10": 1.42, "HSE06-D3(BJ)": 1.39, "rev-vdW-DF2": 1.43, "RPBE": 2.69, "ωB97M-V": 1.42}, "agreement": "The slab's 4 methods with dispersion span 0.04 eV, or 3% of r²SCAN+rVV10's value."}, {"quantity": "adsorption energy", "definition": "The energy of the adsorbed complex less that of the reactants apart. It's negative where the gas binds, before it reacts. Only places near the reacting sites were searched.", "eV": {"r²SCAN+rVV10": -0.97, "HSE06-D3(BJ)": -1.02, "rev-vdW-DF2": -0.83, "RPBE": 0.57, "ωB97M-V": -1.07}, "agreement": "The slab's 4 methods with dispersion agree on the sign, and span 0.24 eV, or 25% of r²SCAN+rVV10's value. RPBE, without dispersion, has the opposite sign to r²SCAN+rVV10."}, {"quantity": "reaction energy", "definition": "The energy of the products apart less that of the reactants apart. It's negative where the step releases energy. The surface after was relaxed from this path's end, and may not be in its lowest form.", "eV": {"r²SCAN+rVV10": 0.45, "HSE06-D3(BJ)": 0.37, "rev-vdW-DF2": 0.6, "RPBE": 1.21, "ωB97M-V": 0.35}, "agreement": "The slab's 4 methods with dispersion agree on the sign, and span 0.25 eV, or 56% of r²SCAN+rVV10's value. RPBE, without dispersion, has the same sign as r²SCAN+rVV10."}, {"quantity": "reaction energy to the lowest product found", "definition": "The same equation's energy, to the lowest product of a separate search over sites and conformers, which a learned potential proposed and DFT relaxed. No path to that product was calculated. This case's series take this value. Its route or site, before it relaxed: at an NH bonded to two Si, with that group's own hydrogen, from a start that also touches an NH₂ bonded to one Si. In it N101 is bonded to Si65, Si89 and Co160; N134 is bonded to H140, H137, Si86 and Co160; Co160 is bonded to N101, N167 and N134.", "eV": {"r²SCAN+rVV10": 0.03, "HSE06-D3(BJ)": -0.06, "rev-vdW-DF2": 0.21, "RPBE": 1.23, "ωB97M-V": 0.0}, "agreement": "The slab's 4 methods with dispersion disagree on the sign, and span 0.27 eV."}, {"quantity": "reaction energy before anything leaves", "definition": "The energy of the path's end less that of the reactants apart.", "eV": {"r²SCAN+rVV10": -0.57, "HSE06-D3(BJ)": -0.61, "rev-vdW-DF2": -0.23, "RPBE": 2.43, "ωB97M-V": -0.77}, "agreement": "The slab's 4 methods with dispersion agree on the sign, and span 0.54 eV, or 95% of r²SCAN+rVV10's value. RPBE, without dispersion, has the opposite sign to r²SCAN+rVV10."}, {"quantity": "desorption energy of what leaves", "definition": "The energy of the products apart less that of the path's end. It includes the surface's relaxation afterwards, and no barrier to it was searched for.", "eV": {"r²SCAN+rVV10": 1.02, "HSE06-D3(BJ)": 0.98, "rev-vdW-DF2": 0.83, "RPBE": -1.22, "ωB97M-V": 1.12}, "agreement": "The slab's 4 methods with dispersion agree on the sign, and span 0.29 eV, or 28% of r²SCAN+rVV10's value. RPBE, without dispersion, has the opposite sign to r²SCAN+rVV10."}], "rate_constants": {"about": "log₁₀ of rates in s⁻¹ over one saddle at one site, by harmonic transition-state theory. Each takes its method's energies, and r²SCAN+rVV10's quantum vibrations of the atoms that the zero-point terms cover, with those under 50 cm⁻¹ raised to that. The spread is that of the methods with dispersion. It isn't the whole error, since tunnelling, other paths, anharmonic motion and the other atoms' entropy are left out. None is given where a barrier is too low for the theory, or from a molecule that the method binds by under 3kT. They haven't been checked against measurements, and aren't rates of growth or etching.", "tables": [{"of": "From the adsorbed complex over the saddle. The molecule can desorb instead, so this doesn't rank gases by how readily they react. The products lie above this saddle, so the whole step can be far slower.", "rates": [{"celsius": 100, "log10_per_second": {"r²SCAN+rVV10": 6.2, "HSE06-D3(BJ)": 5.8, "rev-vdW-DF2": 3.3, "RPBE": null, "ωB97M-V": 6.4}, "spread_in_decades": 3.1}, {"celsius": 200, "log10_per_second": {"r²SCAN+rVV10": 7.5, "HSE06-D3(BJ)": 7.1, "rev-vdW-DF2": 5.2, "RPBE": null, "ωB97M-V": 7.6}, "spread_in_decades": 2.4}, {"celsius": 300, "log10_per_second": {"r²SCAN+rVV10": 8.2, "HSE06-D3(BJ)": 8.0, "rev-vdW-DF2": 6.3, "RPBE": null, "ωB97M-V": 8.4}, "spread_in_decades": 2.1}, {"celsius": 400, "log10_per_second": {"r²SCAN+rVV10": 8.8, "HSE06-D3(BJ)": 8.6, "rev-vdW-DF2": 7.2, "RPBE": null, "ωB97M-V": 8.9}, "spread_in_decades": 1.7}]}, {"of": "Backwards from the path's end over the saddle. The molecule can desorb instead, so this doesn't rank gases by how readily they react.", "rates": [{"celsius": 100, "log10_per_second": {"r²SCAN+rVV10": null, "HSE06-D3(BJ)": null, "rev-vdW-DF2": null, "RPBE": null, "ωB97M-V": 11.5}}, {"celsius": 200, "log10_per_second": {"r²SCAN+rVV10": null, "HSE06-D3(BJ)": null, "rev-vdW-DF2": null, "RPBE": null, "ωB97M-V": 11.8}}, {"celsius": 300, "log10_per_second": {"r²SCAN+rVV10": null, "HSE06-D3(BJ)": null, "rev-vdW-DF2": null, "RPBE": null, "ωB97M-V": 12.1}}, {"celsius": 400, "log10_per_second": {"r²SCAN+rVV10": null, "HSE06-D3(BJ)": null, "rev-vdW-DF2": null, "RPBE": null, "ωB97M-V": 12.2}}]}]}, "states": {"about": "All of these are r²SCAN+rVV10's, unless a key names another method. An atom's number is its place in the cell, and a bonded neighbour is any atom within about 1.3 times the sum of the covalent radii, which at a saddle can be a mere contact. Energies count from the surface before the step, with any arriving gas far away. An imaginary wavenumber is from DFT's curvature along a direction that the optimiser's model gave, so its size is a lower limit. Stiff vibrations are the harmonic ones above 1300 cm⁻¹, of the atoms around the reacting bonds alone. Atoms' moments are Hirshfeld's. A slab's gap and edges are those of the whole thin slab at its k-points, surface states and underside included, so they aren't the material's own. Where a molecule has no bound empty level, its LUMO is a state of its box. The dipole is the whole cell's, and is positive where its positive end is on top.", "in_order": [{"state": "the surface before the step", "is": "a minimum", "lengths_Å": {"N143–H147": 1.01}, "stiff_vibrations_per_cm": [1532, 1537, 3524, 3525, 3624, 3625], "bonded_neighbours_Å": {"N134": "H140 1.01, H137 1.01, Si86 1.73", "N143": "H149 1.01, H147 1.01, Si89 1.73", "H147": "N143 1.01"}, "bader_charges_e": {"N134": -1.57, "N143": -1.57, "H147": 0.36}, "gap_eV": {"r²SCAN+rVV10": 3.73, "HSE06-D3(BJ)": 4.21}, "band_edges_from_the_vacuum_eV": {"r²SCAN+rVV10": {"highest_filled": -4.25, "lowest_empty": -0.52}, "HSE06-D3(BJ)": {"highest_filled": -4.84, "lowest_empty": -0.63}}, "dipole_e_Å": 0.76}, {"state": "the arriving gas", "is": "a molecule of CoC₁₆H₃₄N₄", "lengths_Å": {"Co160–N191": 2.0, "Co160–N194": 2.0}, "stiff_vibrations_per_cm": [1321, 1332, 1489, 1496, 2942, 2959], "bonded_neighbours_Å": {"Co160": "N194 2.00, N167 2.00, N164 2.00, N191 2.00", "N191": "C192 1.33, C189 1.45, Co160 2.00", "N194": "C192 1.33, C195 1.45, Co160 2.00"}, "bader_charges_e": {"Co160": 1.18, "N191": -1.3, "N194": -1.31}, "moments_muB": {"molecule": 3.0, "Co160": 2.57}, "homo_lumo_gap_eV": {"r²SCAN+rVV10": 2.29, "HSE06-D3(BJ)": 4.32}}, {"state": "the adsorbed complex", "is": "a minimum off the path, the lowest that was found with the gas whole, which may lie at another site", "energy_eV": -0.97, "lengths_Å": {"Co160–N191": 2.02, "Co160–N194": 1.99, "N167–H136": 2.4, "H174–H146": 2.05}, "bonded_neighbours_Å": {"H136": "N133 1.02", "H146": "N142 1.01", "Co160": "N194 1.99, N167 2.00, N191 2.02, N164 2.02", "N167": "C165 1.33, C168 1.45, Co160 2.00", "H174": "C162 1.10", "N191": "C192 1.33, C189 1.45, Co160 2.02", "N194": "C192 1.33, C195 1.45, Co160 1.99"}, "bader_charges_e": {"H136": 0.38, "H146": 0.38, "Co160": 1.17, "N167": -1.29, "H174": -0.03, "N191": -1.3, "N194": -1.31, "sum over the atoms from the gas": -0.01}, "moments_muB": {"cell": 3.0, "Co160": 2.56}, "gap_eV": {"r²SCAN+rVV10": 2.26, "HSE06-D3(BJ)": 3.93}, "dipole_e_Å": 0.86}, {"state": "the path's start", "is": "a minimum", "energy_eV": -0.71, "lengths_Å": {"H147–N191": 1.91, "Co160–N143": 2.23, "N143–H147": 1.03, "Co160–N134": 2.24, "Co160–N191": 3.02, "Co160–N194": 2.0}, "other_bonds_since_the_reactants": "Co160–N164 parted"}, {"state": "the saddle", "is": "a saddle", "energy_eV": -0.45, "lengths_Å": {"H147–N191": 1.28, "Co160–N143": 2.15, "N143–H147": 1.32, "Co160–N134": 2.21, "Co160–N191": 3.0, "Co160–N194": 2.03}, "angles_deg": {"N143–H147–N191": 171, "Co160–N191–H147": 49, "H147–N143–Co160": 82, "N191–Co160–N143": 58, "N194–Co160–N143": 103}, "imaginary_wavenumber_per_cm": 1082, "bonded_neighbours_Å": {"N134": "H137 1.02, H140 1.02, Si86 1.80, Co160 2.21", "N143": "H149 1.01, H147 1.32, Si89 1.72, Co160 2.15", "H147": "N191 1.28, N143 1.32", "Co160": "N167 1.98, N194 2.03, N143 2.15, N134 2.21", "N191": "H147 1.28, C192 1.33, C189 1.46", "N194": "C192 1.33, C195 1.47, Co160 2.03"}, "bader_charges_e": {"N134": -1.5, "N143": -1.71, "H147": 0.52, "Co160": 1.21, "N191": -1.29, "N194": -1.26}, "moments_muB": {"cell": 3.0, "Co160": 2.6}, "gap_eV": {"r²SCAN+rVV10": 2.23, "HSE06-D3(BJ)": 3.8}, "dipole_e_Å": 0.59, "other_bonds_since_the_reactants": "Co160–N164 parted"}, {"state": "the path's end", "is": "a minimum", "energy_eV": -0.57, "lengths_Å": {"H147–N191": 1.05, "Co160–N143": 2.08, "N143–H147": 1.77, "Co160–N134": 2.23, "Co160–N191": 3.09, "Co160–N194": 2.08}, "bonded_neighbours_Å": {"N134": "H137 1.01, H140 1.02, Si86 1.80, Co160 2.23", "N143": "H149 1.01, Si89 1.70, Co160 2.08", "H147": "N191 1.05", "Co160": "N167 1.99, N143 2.08, N194 2.08, N134 2.23", "N191": "H147 1.05, C192 1.34, C189 1.46", "N194": "C192 1.32, C195 1.48, Co160 2.08"}, "bader_charges_e": {"N134": -1.5, "N143": -1.75, "H147": 0.5, "Co160": 1.21, "N191": -1.29, "N194": -1.26}, "moments_muB": {"cell": 3.0, "Co160": 2.6}, "gap_eV": {"r²SCAN+rVV10": 2.24, "HSE06-D3(BJ)": 3.65}, "dipole_e_Å": 0.8, "other_bonds_since_the_reactants": "Co160–N164 parted"}, {"state": "the surface after the step", "is": "a minimum", "lengths_Å": {"Co160–N143": 1.96, "Co160–N134": 2.24}, "stiff_vibrations_per_cm": [1578, 3469, 3534, 3566], "bonded_neighbours_Å": {"N134": "H140 1.02, H137 1.02, Si86 1.80, Co160 2.24", "N143": "H149 1.01, Si89 1.68, Co160 1.96", "Co160": "N143 1.96, N167 2.02, N164 2.14, N134 2.24"}, "bader_charges_e": {"N134": -1.5, "N143": -1.75, "Co160": 1.18}, "moments_muB": {"cell": 3.0, "Co160": 2.59, "N143": 0.11}, "gap_eV": {"r²SCAN+rVV10": 1.87, "HSE06-D3(BJ)": 3.89}, "band_edges_from_the_vacuum_eV": {"r²SCAN+rVV10": {"highest_filled": -3.77, "lowest_empty": -1.9}, "HSE06-D3(BJ)": {"highest_filled": -4.61, "lowest_empty": -0.72}}, "dipole_e_Å": 0.7}, {"state": "the leaving gas", "is": "a molecule of C₈H₁₈N₂", "lengths_Å": {"H147–N191": 1.01}, "stiff_vibrations_per_cm": [1348, 1367, 1511, 1671, 2942, 3055, 3609], "bonded_neighbours_Å": {"H147": "N191 1.01", "N191": "H147 1.01, C192 1.37, C189 1.46", "N194": "C192 1.28, C195 1.45"}, "bader_charges_e": {"H147": 0.38, "N191": -1.21, "N194": -1.26}, "homo_lumo_gap_eV": {"r²SCAN+rVV10": 4.92, "HSE06-D3(BJ)": 5.2}}]}, "structures": {"about": "Positions in Å of the reacting groups and the atoms that hold them, with the vacuum along +z. The slab is periodic in its plane, so two bonded atoms may be printed a cell apart. The minima and saddles are r²SCAN+rVV10's.", "the path's start": "Si86 1.58 9.83 13.00; Si89 3.86 11.61 13.00; N134 2.26 9.19 14.53; H137 1.57 8.70 15.09; H140 2.97 8.47 14.38; N143 4.25 12.11 14.61; H147 3.78 12.86 15.15; H149 5.25 12.20 14.78; Co160 3.23 10.64 15.94; C161 1.91 6.14 16.85; C162 3.14 6.66 17.57; C163 2.94 6.57 19.09; N164 3.39 8.03 17.16; C165 4.56 8.57 17.32; C166 5.74 7.82 17.93; N167 4.75 9.86 16.91; C168 5.70 10.63 17.72; C169 5.06 11.03 19.05; C170 6.23 11.86 17.02; H171 1.02 6.70 17.15; H172 1.74 5.08 17.07; H173 2.03 6.27 15.77; H174 3.98 5.99 17.30; H175 2.70 5.55 19.39; H176 3.82 6.89 19.64; H177 2.10 7.22 19.38; H178 5.88 8.08 18.98; H179 5.59 6.75 17.87; H180 6.66 8.07 17.41; H181 6.58 10.00 17.95; H182 5.77 11.56 19.70; H183 4.21 11.69 18.86; H184 4.69 10.16 19.59; H185 5.42 12.58 16.85; H186 6.98 12.35 17.64; H187 6.70 11.61 16.07; C188 4.53 15.39 16.32; C189 3.41 14.88 17.21; C190 3.88 14.91 18.67; N191 3.07 13.53 16.79; C192 2.00 12.93 17.23; C193 0.94 13.67 18.04; N194 1.78 11.63 16.91; C195 0.76 10.92 17.69; C196 0.19 9.73 16.92; C197 1.33 10.43 19.02; H198 4.79 16.42 16.56; H199 5.43 14.78 16.45; H200 4.25 15.36 15.27; H201 2.57 15.58 17.10; H202 3.10 14.55 19.35; H203 4.75 14.25 18.78; H204 4.17 15.92 18.97; H205 -0.03 13.57 17.55; H206 0.84 13.27 19.05; H207 1.17 14.73 18.12; H208 -0.08 11.59 17.89; H209 -0.68 9.33 17.44; H210 0.94 8.95 16.85; H211 -0.13 10.05 15.92; H212 0.57 9.92 19.61; H213 2.15 9.74 18.82; H214 1.72 11.26 19.61", "the saddle": "Si86 1.59 9.83 12.99; Si89 3.88 11.63 13.06; N134 2.28 9.16 14.50; H137 1.59 8.65 15.05; H140 2.98 8.44 14.32; N143 4.18 12.15 14.66; H147 3.60 12.93 15.57; H149 5.18 12.25 14.83; Co160 3.28 10.60 15.85; C161 1.90 6.14 16.87; C162 3.14 6.64 17.58; C163 2.95 6.56 19.10; N164 3.39 8.01 17.16; C165 4.57 8.54 17.31; C166 5.75 7.78 17.90; N167 4.77 9.82 16.89; C168 5.74 10.58 17.69; C169 5.12 10.99 19.03; C170 6.28 11.81 16.98; H171 1.02 6.71 17.18; H172 1.72 5.09 17.10; H173 2.02 6.26 15.79; H174 3.97 5.97 17.30; H175 2.71 5.53 19.41; H176 3.85 6.87 19.63; H177 2.13 7.21 19.40; H178 5.91 8.03 18.95; H179 5.59 6.70 17.84; H180 6.68 8.02 17.37; H181 6.61 9.95 17.91; H182 5.83 11.52 19.66; H183 4.26 11.65 18.84; H184 4.75 10.12 19.57; H185 5.50 12.55 16.84; H186 7.07 12.27 17.59; H187 6.72 11.55 16.01; C188 4.60 15.29 16.09; C189 3.50 14.82 17.01; C190 4.02 14.79 18.45; N191 3.05 13.51 16.56; C192 2.04 12.87 17.15; C193 1.07 13.64 18.02; N194 1.84 11.58 16.89; C195 0.80 10.89 17.67; C196 0.20 9.73 16.89; C197 1.38 10.38 18.99; H198 4.90 16.31 16.36; H199 5.48 14.65 16.17; H200 4.28 15.31 15.05; H201 2.68 15.55 16.95; H202 3.28 14.43 19.16; H203 4.89 14.13 18.52; H204 4.33 15.79 18.76; H205 0.07 13.57 17.58; H206 1.01 13.23 19.03; H207 1.33 14.69 18.08; H208 -0.02 11.58 17.89; H209 -0.67 9.34 17.42; H210 0.94 8.92 16.81; H211 -0.11 10.06 15.90; H212 0.62 9.87 19.58; H213 2.19 9.67 18.78; H214 1.79 11.19 19.59", "the path's end": "Si86 1.59 9.84 12.99; Si89 3.89 11.63 13.06; N134 2.28 9.21 14.52; H137 1.60 8.69 15.08; H140 3.01 8.52 14.37; N143 4.16 12.19 14.64; H147 3.46 13.21 15.91; H149 5.15 12.32 14.82; Co160 3.27 10.73 15.82; C161 1.90 6.19 16.85; C162 3.15 6.70 17.55; C163 2.97 6.57 19.07; N164 3.37 8.07 17.16; C165 4.54 8.62 17.30; C166 5.73 7.86 17.87; N167 4.73 9.91 16.90; C168 5.70 10.66 17.71; C169 5.08 11.06 19.05; C170 6.25 11.89 17.00; H171 1.02 6.74 17.17; H172 1.73 5.13 17.06; H173 2.00 6.32 15.77; H174 3.97 6.04 17.25; H175 2.75 5.54 19.36; H176 3.87 6.89 19.60; H177 2.14 7.20 19.39; H178 5.89 8.09 18.93; H179 5.59 6.79 17.79; H180 6.66 8.13 17.35; H181 6.57 10.03 17.92; H182 5.80 11.59 19.68; H183 4.22 11.72 18.87; H184 4.71 10.19 19.59; H185 5.46 12.63 16.84; H186 7.02 12.35 17.62; H187 6.69 11.64 16.04; C188 4.56 15.41 16.25; C189 3.47 14.96 17.19; C190 4.02 14.87 18.62; N191 2.96 13.67 16.71; C192 1.98 12.96 17.29; C193 1.04 13.68 18.22; N194 1.83 11.69 16.98; C195 0.79 10.95 17.73; C196 0.21 9.82 16.89; C197 1.38 10.38 19.02; H198 4.90 16.41 16.53; H199 5.42 14.74 16.30; H200 4.21 15.45 15.22; H201 2.66 15.70 17.17; H202 3.29 14.50 19.34; H203 4.88 14.19 18.64; H204 4.36 15.85 18.95; H205 0.03 13.64 17.81; H206 1.01 13.23 19.21; H207 1.31 14.73 18.32; H208 -0.03 11.62 17.97; H209 -0.68 9.41 17.40; H210 0.94 9.02 16.80; H211 -0.10 10.18 15.91; H212 0.62 9.84 19.58; H213 2.19 9.70 18.76; H214 1.78 11.17 19.66"}, "notes_on_the_results": {"doubts": ["The path starts where Co160–N164 and Co160–N191 parted already. No path up to there was converged, so a higher saddle may come first.", "The relaxation of the arriving gas ran out of steps, with a largest force of 0.07 eV/Å."]}, "run_times": ["search for the step's paths with the learned potential PET-MAD and D3(BJ) (214 atoms): 16,703 s on 16 vCPUs (AMD EPYC).", "first guesses at the step's saddles with the learned potential PET-MAD and D3(BJ) (214 atoms): 1,604 s on 16 vCPUs (AMD EPYC).", "searches for saddles and their ends with a learned potential, and not DFT, 3 runs (214 atoms): 27 to 635 s each on one shared H100.", "turning groups about their bonds, with no energies: 5 s on 4 vCPUs (Intel Xeon).", "relaxations with a learned potential, and not DFT, 2 runs (186 to 214 atoms): 32 to 57 s each on one shared H100.", "checks of the proposed structures with the learned potential PET-MAD and D3(BJ), 2 runs (214 atoms): 181 to 1,686 s each on 8 vCPUs (AMD EPYC, Intel Xeon).", "r²SCAN+rVV10 relaxation in our DFT code, with the learned potential PET-MAD choosing the steps, 10 runs (159 to 214 atoms): 35 to 1,095 s each on 16 vCPUs (AMD EPYC, Intel Xeon).", "r²SCAN+rVV10 single point in our DFT code, with a search for lower electronic states, 13 runs (159 to 214 atoms): 53 to 658 s each on 16 vCPUs (AMD EPYC, Intel Xeon, Intel Xeon 6975P-C).", "r²SCAN+rVV10 relaxation of a molecule in our DFT code, with the learned potential PET-MAD choosing the steps, 2 runs (55 atoms): 458 to 1,607 s each on 16 vCPUs (AMD EPYC, Intel Xeon).", "r²SCAN+rVV10 single point of a molecule in our DFT code, with a search for lower electronic states (55 atoms): 171 s on 16 vCPUs (Intel Xeon).", "r²SCAN+rVV10 search for saddles and their ends in our DFT code, with the learned potential PET-MAD choosing the steps, 3 runs (214 atoms): 5,357 to 14,466 s each on 16 vCPUs (AMD EPYC, Intel Xeon).", "search for the lowest product with the learned potential PET-MAD and D3(BJ) (214 atoms): 1,384 s on 16 vCPUs (AMD EPYC).", "r²SCAN+rVV10 relaxation of a molecule in our DFT code, with the learned potential PET-MAD choosing the steps, 2 runs (28 atoms): 77 to 85 s each on 8 vCPUs (Intel Xeon).", "r²SCAN+rVV10 single point of a molecule in our DFT code, with a search for lower electronic states, 2 runs (28 atoms): 104 to 105 s each on 8 vCPUs (Intel Xeon).", "rev-vdW-DF2 single point in our DFT code, with a search for lower electronic states, 2 runs (159 to 186 atoms): 37 to 168 s each on 16 vCPUs (AMD EPYC, Intel Xeon 6975P-C).", "RPBE single point in our DFT code, with a search for lower electronic states, 2 runs (159 to 186 atoms): 23 to 149 s each on 16 vCPUs (AMD EPYC, Intel Xeon 6975P-C).", "HSE06-D3(BJ) single point in our DFT code, with a search for lower electronic states (186 atoms): 34 s on one H100.", "ωB97M-V single point in our DFT code, with a search for lower electronic states (186 atoms): 71 s on one H100.", "rev-vdW-DF2 single point of a molecule in our DFT code, with a search for lower electronic states (55 atoms): 96 s on 16 vCPUs (AMD EPYC 9755).", "RPBE single point of a molecule in our DFT code, with a search for lower electronic states (55 atoms): 51 s on 16 vCPUs (AMD EPYC 9755).", "HSE06-D3(BJ) single point of a molecule in our DFT code, with a search for lower electronic states, 2 runs (28 to 55 atoms): 13 to 18 s each on one H100.", "ωB97M-V single point of a molecule in our DFT code, with a search for lower electronic states, 2 runs (28 to 55 atoms): 34 to 49 s each on one H100.", "rev-vdW-DF2 single point of a molecule in our DFT code, with a search for lower electronic states (28 atoms): 73 s on 8 vCPUs (Intel Xeon).", "RPBE single point of a molecule in our DFT code, with a search for lower electronic states (28 atoms): 39 s on 8 vCPUs (Intel Xeon).", "HSE06-D3(BJ) single point in our DFT code, with a search for lower electronic states (159 atoms): 14 s on one H200.", "ωB97M-V single point in our DFT code, with a search for lower electronic states (159 atoms): 23 s on one H200.", "rev-vdW-DF2 single points on 4 structures in our DFT code, with a search for lower electronic states (214 atoms): 640 s on 16 vCPUs (Intel Xeon 6975P-C).", "RPBE single points on 4 structures in our DFT code, with a search for lower electronic states (214 atoms): 436 s on 16 vCPUs (Intel Xeon 6975P-C).", "HSE06-D3(BJ) single points on 4 structures in our DFT code, with a search for lower electronic states (214 atoms): 171 s on one H100.", "ωB97M-V single points on 4 structures in our DFT code, with a search for lower electronic states (214 atoms): 274 s on one H100.", "r²SCAN+rVV10 force constants by finite differences in our DFT code, 6 runs (55 to 214 atoms): 534 to 4,235 s each on 16 vCPUs (AMD EPYC, AMD EPYC 9755, Intel Xeon, Intel Xeon 6975P-C).", "r²SCAN+rVV10 force constants by finite differences in our DFT code (28 atoms): 833 s on 8 vCPUs (Intel Xeon)."]}